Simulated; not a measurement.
{"formula": "CrNb2O6", "space_group": "C2/c", "property": "lattice thermal conductivity", "of": {"temperature_K": 600}, "method": {"name": "the phonons' Boltzmann equation with three-phonon, four-phonon and isotope scattering but none by spins, and wave-like tunnelling between branches, on forces from r²SCAN+U", "program": "The DFT code, phono3py 4.13 and FourPhonon 1.3, with our own scripts for the force constants", "known_error": "In our test of r²SCAN near 300 K on 7 crystals with such strongly damped phonons, it was typically a factor of 1.4 from the measured value, and mostly too low. None of those was a metal or a magnet, or held hydrogen."}, "notes": ["The crystal is taken as perfectly ordered, and any mixing of its elements on one kind of site, as in a solid solution, would usually lower the conductivity, and greatly if their masses differ widely.", "The conductivity is a mean over directions, for the perfect lattice as it is at 0 K, whether or not that survives to this temperature.", "The force constants were fitted to the forces in 40 randomly displaced supercells, with Born charges found by perturbation theory with PBEsol+U, on the crystal as relaxed in that, with a U of 2.8 eV on Cr.", "The strongest bonds set the cubic forces' share, which says little of a loosely held atom.", "The carriers' medians are weighted by the heat that each mode carries, and that of the free path needn't be the product of the other two. These medians follow whichever modes still carry the heat, so more scattering can raise them.", "Branches are counted from the lowest at each wavevector.", "The phonons' mesh has 378 wavevectors, and a listed mode's share of the heat is that of all its equivalent wavevectors together. The modes nearest Γ also stand for the longer waves that the mesh misses, so their shares, and those of the lowest frequencies, depend on the mesh.", "Tunnelling between branches is in the conductivity, and is left out of the shares of the heat and of the medians.", "An element's sites are numbered in the order in which the structure lists them.", "The heat capacity and the diffusivity too are the vibrations' alone.", "Wavevectors q are in the reciprocal axes of the conventional cell.", "The remaining notes are on the crystal's structure and ground state.", "In our tests on oxides, the gap in r²SCAN with a U missed measured ones by 0.5 eV on average, and was about as often too wide as too narrow.", "r²SCAN+U can choose the wrong magnetic order, or give one to a crystal that really has none."], "caution": "Some of these results are doubtful; see the notes after them.", "values": {"conductivity_W_per_m_K": 3.0, "conductivity_by_axis_W_per_m_K": {"a": 2.2, "b": 2.6, "c": 4.2}, "isotopically_pure_conductivity_W_per_m_K": 3.0, "conductivity_in_100_nm_grains_W_per_m_K": 2.6, "conductivity_by_axis_within_one_100_nm_grain_W_per_m_K": {"a": 1.9, "b": 2.2, "c": 3.7}, "frequency_below_which_heat_is_carried_in_100_nm_grains_cm-1": {"50%": 78, "90%": 356}, "percent_of_heat_by_the_lowest_three_branches_in_100_nm_grains": 59, "lattice_thermal_diffusivity_mm2_per_s": 1.0, "isochoric_heat_capacity_MJ_per_m3_K": 2.91, "heat_carriers": {"median_free_path_nm": 11, "median_speed_km_per_s": 3.2, "median_lifetime_ps": 3.3, "percent_of_heat_capacity_that_carries_half_the_heat": 0.89}, "frequency_below_which_heat_is_carried_cm-1": {"50%": 67, "90%": 315}, "percent_of_heat_by_frequency_cm-1": {"0 to 100": 65, "100 to 200": 18, "200 to 300": 6, "300 to 400": 3, "400 to 500": 1, "500 to 600": 1, "over 600": 5}, "percent_of_heat_by_branch": {"1": 23, "2": 24, "3": 18, "4": 2, "5": 3, "6": 3, "7 to 54": 26}, "modes_that_carry_the_most_heat": [{"branch": 3, "at": "q = (0, 1/9, 0)", "equivalent_wavevectors": 2, "frequency_cm-1": 43, "speed_km_per_s": 5.3, "lifetime_ps": 14, "percent_of_heat": 3.2}, {"branch": 2, "at": "q = (1/3, 0, 0)", "equivalent_wavevectors": 2, "frequency_cm-1": 23, "speed_km_per_s": 3.4, "lifetime_ps": 42, "percent_of_heat": 2.9}, {"branch": 2, "at": "q = (0, 1/9, 1/7)", "equivalent_wavevectors": 4, "frequency_cm-1": 39, "speed_km_per_s": 3.5, "lifetime_ps": 17, "percent_of_heat": 2.8}, {"branch": 1, "at": "q = (0, 0, 1/7)", "equivalent_wavevectors": 2, "frequency_cm-1": 32, "speed_km_per_s": 3.9, "lifetime_ps": 18, "percent_of_heat": 2.4}, {"branch": 3, "at": "q = (0, 0, 1/7)", "equivalent_wavevectors": 2, "frequency_cm-1": 61, "speed_km_per_s": 6.7, "lifetime_ps": 6.1, "percent_of_heat": 2.4}, {"branch": 1, "at": "q = (0, 1/9, 1/7)", "equivalent_wavevectors": 4, "frequency_cm-1": 33, "speed_km_per_s": 3.6, "lifetime_ps": 10, "percent_of_heat": 1.9}, {"branch": 3, "at": "q = (1/3, 0, 0)", "equivalent_wavevectors": 2, "frequency_cm-1": 41, "speed_km_per_s": 6.3, "lifetime_ps": 7.7, "percent_of_heat": 1.8}, {"branch": 3, "at": "q = (1/3, 1/9, 0)", "equivalent_wavevectors": 4, "frequency_cm-1": 49, "speed_km_per_s": 4.6, "lifetime_ps": 6.0, "percent_of_heat": 1.7}], "heat_capacity_weighted_anharmonic_linewidth_percent_of_frequency": 4.3, "cubic_forces_at_classical_thermal_displacements_percent_of_harmonic": 21, "four_phonon_percent_of_heat_carrying_phonons_scattering": 13, "tunnelling_percent_of_conductivity": 25}, "structure": {"cell": {"a": 17.575, "b": 4.744, "c": 5.741, "beta": 99.62}, "sites": [["Cr", "4e", 0, 0.004, 0.25], ["Nb", "8f", 0.1712, 0.249, 0.6391], ["O", "8f", 0.0776, 0.0493, 0.5381], ["O", "8f", 0.1403, 0.4801, 0.8587], ["O", "8f", 0.2231, 0.0411, 0.3514]], "relaxed_in": "r²SCAN+U (U = 1 eV on Cr)", "starting_structure": "a calculated one from the Open Quantum Materials Database"}, "ground_state": {"method": "r²SCAN+U", "program": "dft", "energy_above_hull_meV_per_atom": 50, "magnetic_order": "antiferromagnetic"}, "notes_on_the_results": {"notes": ["The forces are those of the antiferromagnetic state that was calculated, at 0 K. Its spins or orbitals then have less symmetry than the crystal, so the fit averages the force constants over their domains, and misses the harmonic forces by 0.4%. Heat that the spins carry is left out, and so is their scattering of phonons. That scattering would lower the lattice's part, above all where the spins are disordered. In our test at 300 K, MnF₂, MnO and MnTe, and NiO and Fe₂O₃ with a U, came out at 0.7 to 1.4 times their measured conductivities, but Cr₂O₃ at 3.4 times.", "The conductivity would be 12% higher without four-phonon scattering, and 1% lower in the relaxation-time approximation.", "Our own correction for the longest sound waves, which phono3py's mesh samples poorly, gives 11% of the conductivity.", "The grains' walls are taken to scatter every phonon. The conductivity in grains includes 0.74 W/(m K) of tunnelling, which was calculated again with the walls' scattering added to the modes' widths. The values by axis within one grain include tunnelling.", "Tunnelling isn't calculated again for the mean values without four-phonon scattering and with one isotope of each element, but is held at 0.74 W/(m K).", "By the fitted force constants, the lowest optical mode at Γ is 93 cm⁻¹, with 76% of its kinetic energy on Cr and 21% on Nb; and the lowest mode of the waves that double the cell, at the zone-boundary point q = (1, 0, 0), is 15 cm⁻¹, moving the atoms mostly along b, with 67% of its kinetic energy on Nb and 33% on O (11% on O2 and 11% on O3). Under 40 cm⁻¹ the fit can be off by tens of cm⁻¹, and can hide a weak instability. A mode can be low because its atoms are heavy, so these shares needn't show which atom is held most loosely.", "At 600 K its phonons are strongly damped. Heat then also shifts their frequencies, which is left out, and can change the value by a third or more.", "In its harmonic spectrum, by frozen waves, a mode at Γ or on the zone's boundary is too soft, beside the calculation's noise, to be sure of its frequency or that it's real.", "The remaining notes are on the crystal's structure and ground state.", "Another structure of this formula, one built by analogy with a form of CrTa₂O₆, in space group P4_2/mnm, lies 46 meV per atom below the crystal."]}, "run_times": {"this_property": ["Drawing of randomly displaced supercells: 3 s on 4 vCPUs (AMD EPYC).", "r²SCAN+U single point, 44 runs (spin-polarised): from 51 s (108 atoms, 4 k-points) to 8.2 min (180 atoms, 9 k-points) on 16 vCPUs (Intel Xeon), summing to 1.9 h.", "PBEsol+U single point, 3 runs (36 atoms, spin-polarised): from 18 s (24 k-points) to 48 s (84 k-points) on 16 vCPUs (Intel Xeon), summing to 98 s.", "PBEsol+U search for the lowest filling of the orbitals (36 atoms, 8 k-points, spin-polarised, light settings): 27 s on 4 vCPUs (Intel Xeon).", "PBEsol+U relaxation (36 atoms, 24 k-points, spin-polarised, 7 steps): 34 s on 16 vCPUs (Intel Xeon).", "PBEsol+U single point with band energies, 3 runs (36 atoms, 84 k-points, spin-polarised): from 62 s (bands at 45 k-points) to 98 s (bands at 94 k-points) on 16 vCPUs (Intel Xeon), summing to 4.3 min.", "PBEsol+U DFPT permittivity and Born charges with their ground state (36 atoms, 36 k-points, further k-points of its own for the field's response, spin-polarised): 2.1 min on 16 vCPUs (Intel Xeon).", "phono3py and FourPhonon, phonon Boltzmann transport with three-phonon scattering and randomly sampled four-phonon processes, after a fit of force constants to given forces (18 atoms, 378 three-phonon q-points): 4.5 min on 16 vCPUs (Intel Xeon).", "Together these used 33 vCPU-hours."]}}